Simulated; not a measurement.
{"case": "Ga in place of Si at the interface of NiSi₂(001) on Si(001)", "method": "The results below are calculated by density functional theory, and not measured. Each follows the name of its functional. The learned potential PET-MAD relaxed 225 starting structures. From its lowest and displacements of the best, r²SCAN in our DFT code (PAW, 500 eV, Gaussian smearing of 0.1 eV) relaxed 14 to 0.02 eV/Å on a shifted 3×3 k-mesh, and gave the listed sites' values on 6×6. The slab has a dipole correction. Its two ends are held, at the distance that PET-MAD's relaxation or else the clean cell gave, unless r²SCAN's stress across it was over 0.3 GPa and so reset that. HSE06, also in our DFT code, ran on the whole cell at r²SCAN's structures. Its value is its difference from r²SCAN on 4×4, added to r²SCAN's. Taking that on 3×3 instead moves the energies and shifts that are given by up to 0.04 eV. For 5 of HSE06's sites our DFT code warned that a state with a gap or unpaired electrons might lie lower, which wasn't pursued. Band edges are the bulk crystal's in the same functional, placed in the cell by the potential at its atoms. For the lower density, only each region's lowest site, and any undistorted rival of a distorted one, were relaxed again by r²SCAN in a wider cell, with spin where they had it and values on 3×3. The meshes leave a change of under about 0.03 eV between the densities unresolved. A site has spin only where a moment is given. Nothing has spin–orbit coupling.", "check_against_measurements": "This method failed its check against measurements: r²SCAN missed 14 segregation and partition energies at silicides and germanides by 0.46 eV (root mean square), against 0.28 eV for guessing zero, though nearly all of those rest on one study each and about half weren't at equilibrium. Its shifts at the lowest site missed 22 measured changes in the effective barrier, mostly at unknown densities of dopant, by 0.26 eV, against 0.29 eV for guessing no change, and had the right sign for only 11 of the 15 that were 0.1 eV or more. No measurement tested the segregation energy from the semiconductor's interior, which site is lowest, the barriers themselves, or any value in HSE06 or at the lower density.", "numerical_checks": "In 24 cases at contacts, r²SCAN single points in VASP came within 0.08 eV of our DFT code's for one segregation energy each and any shift, and a finer k-mesh moved those by up to 0.04 eV. A longer search found no lower site for that energy but for a form of Se in Si that only a dense sheet can take. A slab thinner by a fifth moved four dopants' energies at one contact by up to 0.07 eV from the semiconductor's interior and 0.13 eV from the metal's.", "limits": "This is one ordered interface at 0 K, with one dopant atom in each cell. It has no steps, dislocations, vacancies, clusters or second phases, which can dominate a real sample, and nothing tests whether so much of the dopant would dissolve.", "interface": "Calculated figures here are r²SCAN's, unless another method is named. NiSi₂ (fluorite type, space group Fm-3m, with a = 5.39 Å before straining) is laid with its (001) face on Si(001), and its [1 0 0] direction along the semiconductor's [1 0 0]. The semiconductor has r²SCAN's own lattice, and the contact is strained to fit it, by +1.1% both along that direction and across it. The Si ends in a plane of 4 Si, with 2 bonds between those atoms. The next plane has 4 Ni, and the one over it 8 Si. The bonds from the semiconductor to the contact, up to 1.2 times the sum of the covalent radii, are 12 Si–Ni of 2.35 to 2.36 Å and 4 Si–Si of 2.52 Å. Each Ni atom at the interface has seven Si neighbours. The slab has 30 Å of the semiconductor under 16 Å of the contact. The contact's far face is held on the strained crystal's sites, and is bare. Hydrogen closes every bond of the semiconductor's far face. The learned potential PET-MAD searched over where each crystal ends and how the two lie, with single atoms of Ni and Si added or removed, and r²SCAN relaxed 7 of its lowest structures. The lowest of those was taken. Short anneals with that potential then found no lower arrangement of the same atoms. The search may have missed a lower structure, and kept only abrupt ones, so any mixing or further reaction of the two crystals is left out. The structure wasn't compared with a measured one.", "definitions": "The segregation energy is that of the cell with Ga on the lowest site found at the interface, less that with it on the lowest found in one side's interior, both in place of Si. It is negative where the dopant prefers the interface, which reaches from about 3.8 Å under the boundary to 3.8 Å over it. The boundary is the height at which Si, below, meets NiSi₂. The energies in sites count from that lowest site at the interface. Every cell is neutral and has one dopant, so in an interior too the dopants form a sheet. Its carriers can pass to the other side, 1 to 2 nm away, so that reference isn't a bulk crystal's at a set Fermi level. The shift is the doped cell's barrier for electrons less the clean cell's, from the electrostatic potential at the deep atoms of each side, so that it includes any band bending in the first 1 to 2 nm. The barrier for holes changes by as much the other way. A barrier lies between the Fermi level and a band edge of bulk Si, and is negative where the Fermi level is in that band. Ga was also tried in place of Ni or as an interstitial, with DFT only where the potential put that near the lowest. Sites that replace different atoms are compared at the chemical potentials that the crystals Si and NiSi₂ set.", "warnings": ["Some of these results are doubtful; see the notes after them."], "dopant_density_in_1e14_per_cm2": 1.69, "segregation_energy_eV": {"from the interior of Si": {"r2SCAN": -0.8, "HSE06": -1.15}, "from the interior of NiSi₂": {"r2SCAN": 0.22, "HSE06": 0.19}}, "electron_barrier_shift_eV": {"r2SCAN": 0.04, "HSE06": 0.05}, "lowest_site_at_the_interface": {"relaxed_in": "r2SCAN", "place": "the second atomic layer of NiSi₂", "sort": "in place of Si", "height_over_the_boundary_A": 1.8, "neighbours": "4 Ni at 2.38 to 2.45 Å and 4 Si at 2.56 to 2.70 Å", "replaces_atom": 102}, "partition_energy_eV": {"inside NiSi₂ less inside Si": {"r2SCAN": -1.02, "HSE06": -1.33}}, "barriers_eV": {"r2SCAN": {"clean": {"for electrons": 0.22, "for holes": 0.56}, "doped": {"for electrons": 0.26, "for holes": 0.52}}, "HSE06": {"clean": {"for electrons": 0.33, "for holes": 0.82}, "doped": {"for electrons": 0.38, "for holes": 0.77}}}, "at_a_lower_density_in_r2SCAN": {"dopant_density_in_1e14_per_cm2": 0.84, "segregation_energy_eV": {"from the interior of Si": -0.8, "from the interior of NiSi₂": 0.16}, "electron_barrier_shift_eV": 0.01, "neighbours_at_the_interface": "4 Ni at 2.38 to 2.47 Å and 2 Si at 2.54 to 2.66 Å"}, "sites": [{"relaxed_in": "r2SCAN", "place": "the interior of Si", "sort": "in place of Si", "height_over_the_boundary_A": -16.7, "neighbours": "4 Si at 2.38 Å", "replaces_atom": 43, "counts_as_the_interface": false, "energy_eV": {"r2SCAN": 0.8, "HSE06": 1.15}, "raises_the_upper_ends_levels_against_the_lowers_by_eV": {"r2SCAN": -0.59}}, {"relaxed_in": "r2SCAN", "place": "the seventh atomic layer of Si", "sort": "in place of Si", "height_over_the_boundary_A": -8.6, "neighbours": "4 Si at 2.37 to 2.38 Å", "replaces_atom": 60, "counts_as_the_interface": false, "energy_eV": {"r2SCAN": 0.68}, "raises_the_upper_ends_levels_against_the_lowers_by_eV": {"r2SCAN": -0.55}}, {"relaxed_in": "r2SCAN", "place": "the third atomic layer of Si", "sort": "in place of Si", "height_over_the_boundary_A": -3.1, "neighbours": "4 Si at 2.37 Å", "replaces_atom": 90, "counts_as_the_interface": true, "energy_eV": {"r2SCAN": 0.24, "HSE06": 0.4}, "electron_barrier_shift_eV": {"r2SCAN": 0.48, "HSE06": 0.59}}, {"relaxed_in": "r2SCAN", "place": "the second atomic layer of Si", "sort": "in place of Si", "height_over_the_boundary_A": -1.8, "neighbours": "4 Si at 2.34 to 2.44 Å and 1 Ni at 2.48 Å", "replaces_atom": 87, "counts_as_the_interface": true, "energy_eV": {"r2SCAN": 0.14}, "electron_barrier_shift_eV": {"r2SCAN": 0.27}}, {"relaxed_in": "r2SCAN", "place": "the first atomic layer of Si", "sort": "in place of Si", "height_over_the_boundary_A": -0.6, "neighbours": "4 Si at 2.40 to 2.60 Å and 2 Ni at 2.45 Å", "replaces_atom": 88, "counts_as_the_interface": true, "energy_eV": {"r2SCAN": 0.15}, "electron_barrier_shift_eV": {"r2SCAN": 0.14}}, {"relaxed_in": "r2SCAN", "place": "the second atomic layer of NiSi₂", "sort": "in place of Si", "height_over_the_boundary_A": 1.7, "neighbours": "4 Ni at 2.35 to 2.50 Å", "replaces_atom": 110, "counts_as_the_interface": true, "energy_eV": {"r2SCAN": 0.04}, "electron_barrier_shift_eV": {"r2SCAN": -0.01}}, {"relaxed_in": "r2SCAN", "place": "the second atomic layer of NiSi₂", "sort": "in place of Si", "height_over_the_boundary_A": 1.8, "neighbours": "4 Ni at 2.37 to 2.43 Å and 1 Si at 2.69 Å", "replaces_atom": 103, "counts_as_the_interface": true, "energy_eV": {"r2SCAN": 0.02, "HSE06": 0.02}, "electron_barrier_shift_eV": {"r2SCAN": 0.0, "HSE06": -0.01}}, {"relaxed_in": "r2SCAN", "place": "the second atomic layer of NiSi₂", "sort": "in place of Si", "height_over_the_boundary_A": 1.8, "neighbours": "4 Ni at 2.38 to 2.45 Å and 4 Si at 2.56 to 2.70 Å", "replaces_atom": 102, "counts_as_the_interface": true, "energy_eV": {"r2SCAN": 0.0, "HSE06": 0.0}, "electron_barrier_shift_eV": {"r2SCAN": 0.04, "HSE06": 0.05}}, {"relaxed_in": "r2SCAN", "place": "the interior of NiSi₂", "sort": "in place of Si", "height_over_the_boundary_A": 9.7, "neighbours": "4 Ni at 2.38 to 2.40 Å and 2 Si at 2.64 Å", "replaces_atom": 132, "counts_as_the_interface": false, "energy_eV": {"r2SCAN": -0.22, "HSE06": -0.19}}], "change_in_an_electrons_potential_energy": {"about": "In r²SCAN, with the dopant on that lowest site: the median over the other atoms in slices of 4 Å, against the deep atoms of Si.", "height_over_the_boundary_A": [-30, -26, -22, -18, -14, -10, -6, -2, 2, 6, 10, 14, 16], "eV": [0.0, 0.0, 0.0, 0.0, 0.0, 0.0, 0.0, 0.0, 0.03, -0.02, -0.04, -0.05, -0.05]}, "structures": {"about": "Cartesian positions in Å, both relaxed in r²SCAN. The doped one has the lowest site at the interface, and began from PET-MAD's relaxed structure. Atoms count from 1.", "cell": [[7.6993, 0.0, 0.0], [0.0, 7.6993, 0.0], [0.0, 0.0, 61.0305]], "boundary_z": 38.14, "held_atoms": [1, 2, 9, 10, 17, 18, 25, 26, 33, 34, 35, 36, 37, 38, 39, 40, 138, 139, 140, 150, 151, 152, 162, 163, 164, 174, 175, 176], "clean": ["Si 1.605 5.766 7.875", "Si 1.954 7.692 9.158", "Si 3.874 3.843 10.519", "Si 3.837 5.768 11.878", "Si 5.762 1.918 13.238", "Si 5.764 3.843 14.598", "Si 7.689 7.693 15.960", "Si 7.689 1.918 17.321", "Si 1.605 1.918 7.873", "Si 1.954 3.842 9.160", "Si 3.874 7.692 10.517", "Si 3.837 1.917 11.878", "Si 5.762 5.768 13.238", "Si 5.764 7.693 14.599", "Si 7.689 3.843 15.959", "Si 7.689 5.768 17.320", "Si 5.455 5.767 7.873", "Si 5.803 7.692 9.158", "Si 0.024 3.843 10.519", "Si 7.687 5.768 11.878", "Si 1.912 1.918 13.238", "Si 1.915 3.843 14.598", "Si 3.840 7.693 15.960", "Si 3.839 1.918 17.321", "Si 5.455 1.919 7.874", "Si 5.803 3.843 9.160", "Si 0.025 7.692 10.517", "Si 7.687 1.918 11.877", "Si 1.912 5.768 13.238", "Si 1.915 7.693 14.599", "Si 3.840 3.843 15.959", "Si 3.839 5.768 17.320", "H 0.132 5.765 7.675", "H 2.170 5.764 6.501", "H 2.172 1.920 6.500", "H 0.132 1.916 7.671", "H 3.982 5.768 7.669", "H 6.023 5.765 6.500", "H 3.982 1.919 7.673", "H 6.021 1.920 6.501", "Si 1.915 5.768 18.681", "Si 1.914 7.693 20.042", "Si 3.839 3.845 21.403", "Si 3.839 5.769 22.766", "Si 5.764 1.919 24.123", "Si 5.764 3.841 25.486", "Si 7.689 -0.001 26.847", "Si 7.689 1.920 28.216", "Si 1.914 5.770 29.558", "Si 1.915 7.683 30.930", "Si 3.839 3.857 32.290", "Si 1.915 1.919 18.682", "Si 1.914 3.844 20.042", "Si 3.839 7.692 21.403", "Si 3.839 1.919 22.762", "Si 5.764 5.769 24.128", "Si 5.764 7.696 25.486", "Si 7.689 3.841 26.847", "Si 7.689 5.769 28.200", "Si 1.914 1.920 29.580", "Si 1.915 3.857 30.930", "Si 3.839 7.684 32.290", "Si 5.764 5.768 18.681", "Si 5.764 7.692 20.042", "Si 7.689 3.845 21.403", "Si 7.689 5.769 22.766", "Si 1.914 1.919 24.123", "Si 1.914 3.841 25.486", "Si 3.839 -0.001 26.847", "Si 3.839 1.920 28.216", "Si 5.764 5.770 29.558", "Si 5.764 7.683 30.930", "Si 7.689 3.857 32.290", "Si 5.764 1.919 18.682", "Si 5.764 3.844 20.042", "Si 7.689 7.692 21.403", "Si 7.689 1.919 22.762", "Si 1.914 5.769 24.128", "Si 1.914 7.696 25.486", "Si 3.839 3.841 26.847", "Si 3.839 5.769 28.200", "Si 5.764 1.920 29.580", "Si 5.764 3.857 30.930", "Si 7.689 7.684 32.290", "Si 3.840 5.770 33.678", "Si 5.764 1.921 34.971", "Si 5.764 3.827 36.367", "Si 7.689 0.737 37.565", "Si 3.839 1.921 33.624", "Si 5.764 5.771 35.049", "Si 5.764 0.015 36.367", "Si 7.689 3.105 37.565", "Si 7.689 5.770 33.678", "Si 1.915 1.921 34.971", "Si 1.915 3.827 36.367", "Si 3.840 0.737 37.565", "Si 7.689 1.921 33.624", "Si 1.915 5.771 35.049", "Si 1.915 0.015 36.367", "Si 3.840 3.104 37.565", "Ni 1.915 0.035 38.733", "Si 3.840 7.684 39.985", "Si 1.915 1.921 40.026", "Ni 7.689 5.771 41.336", "Si 1.915 5.771 42.599", "Si 7.689 7.688 42.652", "Ni 5.764 3.857 43.964", "Ni 1.915 3.807 38.733", "Si 3.840 3.857 39.985", "Si 1.915 5.770 39.889", "Ni 7.689 1.921 41.373", "Si 1.915 1.921 42.646", "Si 7.689 3.854 42.652", "Ni 5.764 7.684 43.964", "Ni 5.764 0.035 38.733", "Si 7.689 7.684 39.985", "Si 5.764 1.921 40.026", "Ni 3.840 5.771 41.336", "Si 5.764 5.771 42.599", "Si 3.840 7.688 42.652", "Ni 1.915 3.857 43.964", "Ni 5.764 3.807 38.733", "Si 7.689 3.857 39.985", "Si 5.765 5.770 39.889", "Ni 3.840 1.921 41.373", "Si 5.764 1.921 42.646", "Si 3.840 3.854 42.652", "Ni 1.915 7.684 43.964", "Si 7.689 3.852 45.272", "Si 5.765 5.771 45.273", "Ni 3.840 1.921 46.573", "Si 5.765 1.921 47.893", "Si 3.840 3.845 47.899", "Ni 1.915 -0.001 49.179", "Si 3.840 7.697 50.515", "Si 1.915 1.921 50.517", "Ni 7.690 5.771 51.781", "Si 1.915 5.771 53.204", "Si 7.689 7.696 53.204", "Ni 5.765 3.846 54.531", "Si 7.689 7.689 45.272", "Si 5.764 1.921 45.265", "Ni 3.840 5.771 46.588", "Si 5.765 5.771 47.899", "Si 3.840 7.696 47.899", "Ni 1.915 3.843 49.179", "Si 3.840 3.844 50.515", "Si 1.915 5.771 50.514", "Ni 7.690 1.921 51.784", "Si 1.915 1.921 53.204", "Si 7.689 3.846 53.204", "Ni 5.765 7.695 54.531", "Si 3.840 3.852 45.272", "Si 1.915 5.771 45.273", "Ni 7.689 1.921 46.573", "Si 1.915 1.921 47.893", "Si 7.689 3.845 47.899", "Ni 5.765 -0.001 49.179", "Si 7.689 7.697 50.515", "Si 5.765 1.921 50.517", "Ni 3.840 5.771 51.781", "Si 5.765 5.771 53.204", "Si 3.840 7.696 53.204", "Ni 1.915 3.846 54.531", "Si 3.840 7.689 45.272", "Si 1.915 1.921 45.265", "Ni 7.689 5.771 46.588", "Si 1.915 5.771 47.899", "Si 7.689 7.696 47.899", "Ni 5.765 3.843 49.179", "Si 7.689 3.844 50.515", "Si 5.765 5.771 50.514", "Ni 3.840 1.921 51.784", "Si 5.765 1.921 53.204", "Si 3.840 3.846 53.204", "Ni 1.915 7.695 54.531"], "doped": ["Si 1.605 5.766 7.809", "Si 1.954 7.692 9.093", "Si 3.874 3.844 10.455", "Si 3.837 5.769 11.814", "Si 5.762 1.920 13.175", "Si 5.765 3.846 14.536", "Si 7.690 7.697 15.898", "Si 7.690 1.923 17.260", "Si 1.605 1.918 7.808", "Si 1.954 3.842 9.095", "Si 3.874 7.693 10.453", "Si 3.837 1.919 11.814", "Si 5.762 5.770 13.175", "Si 5.765 7.695 14.537", "Si 7.690 3.847 15.898", "Si 7.690 5.772 17.259", "Si 5.455 5.767 7.808", "Si 5.803 7.692 9.093", "Si 0.025 3.844 10.454", "Si 7.687 5.769 11.814", "Si 1.913 1.920 13.175", "Si 1.915 3.846 14.536", "Si 3.840 7.697 15.898", "Si 3.840 1.923 17.260", "Si 5.455 1.919 7.809", "Si 5.803 3.843 9.095", "Si 0.025 7.693 10.453", "Si 7.687 1.919 11.814", "Si 1.913 5.770 13.175", "Si 1.915 7.696 14.537", "Si 3.840 3.847 15.898", "Si 3.840 5.772 17.259", "H 0.132 5.765 7.609", "H 2.170 5.764 6.436", "H 2.172 1.920 6.435", "H 0.132 1.916 7.606", "H 3.982 5.768 7.604", "H 6.023 5.765 6.435", "H 3.982 1.919 7.608", "H 6.021 1.920 6.436", "Si 1.915 5.773 18.621", "Si 1.915 7.698 19.983", "Si 3.840 3.851 21.345", "Si 3.841 5.775 22.709", "Si 5.765 1.927 24.066", "Si 5.766 3.849 25.431", "Si 7.691 0.008 26.791", "Si 7.691 1.928 28.161", "Si 1.916 5.780 29.503", "Si 1.916 7.692 30.878", "Si 3.841 3.868 32.235", "Si 1.915 1.924 18.622", "Si 1.915 3.850 19.983", "Si 3.840 7.699 21.345", "Si 3.841 1.926 22.705", "Si 5.765 5.776 24.071", "Si 5.766 7.705 25.430", "Si 7.691 3.849 26.792", "Si 7.691 5.779 28.145", "Si 1.916 1.929 29.527", "Si 1.916 3.868 30.875", "Si 3.842 7.694 32.239", "Si 5.765 5.773 18.621", "Si 5.765 7.698 19.983", "Si 7.690 3.851 21.345", "Si 7.690 5.775 22.709", "Si 1.916 1.927 24.066", "Si 1.916 3.849 25.431", "Si 3.841 0.008 26.791", "Si 3.841 1.928 28.162", "Si 5.766 5.781 29.503", "Si 5.767 7.692 30.878", "Si 7.691 3.869 32.236", "Si 5.765 1.924 18.622", "Si 5.765 3.850 19.983", "Si 7.690 7.699 21.345", "Si 7.690 1.926 22.705", "Si 1.916 5.776 24.071", "Si 1.916 7.705 25.430", "Si 3.841 3.849 26.793", "Si 3.841 5.779 28.145", "Si 5.767 1.929 29.527", "Si 5.766 3.868 30.875", "Si 7.691 7.693 32.242", "Si 3.841 5.780 33.626", "Si 5.767 1.936 34.920", "Si 5.760 3.838 36.327", "Si 7.692 0.763 37.515", "Si 3.842 1.934 33.571", "Si 5.764 5.779 35.003", "Si 5.764 0.030 36.314", "Si 7.691 3.126 37.521", "Si 7.691 5.778 33.631", "Si 1.917 1.936 34.920", "Si 1.923 3.838 36.327", "Si 3.842 0.736 37.540", "Si 7.691 1.935 33.571", "Si 1.919 5.780 35.003", "Si 1.920 0.030 36.314", "Si 3.842 3.106 37.539", "Ni 1.862 0.034 38.661", "Ga 3.842 7.665 39.980", "Si 1.922 1.919 40.001", "Ni 7.691 5.762 41.324", "Si 1.913 5.756 42.596", "Si 7.691 7.687 42.637", "Ni 5.780 3.850 43.981", "Ni 1.915 3.811 38.698", "Si 3.842 3.848 39.962", "Si 1.918 5.766 39.880", "Ni 7.691 1.923 41.354", "Si 1.913 1.924 42.644", "Si 7.691 3.847 42.652", "Ni 5.770 7.680 43.954", "Ni 5.822 0.034 38.661", "Si 7.691 7.678 39.964", "Si 5.761 1.920 40.001", "Ni 3.842 5.709 41.366", "Si 5.770 5.756 42.597", "Si 3.841 7.686 42.641", "Ni 1.902 3.850 43.981", "Ni 5.769 3.811 38.698", "Si 7.691 3.853 39.957", "Si 5.765 5.766 39.880", "Ni 3.842 1.969 41.397", "Si 5.770 1.923 42.644", "Si 3.841 3.847 42.685", "Ni 1.912 7.680 43.953", "Si 7.691 3.847 45.289", "Si 5.772 5.770 45.271", "Ni 3.841 1.912 46.567", "Si 5.764 1.916 47.890", "Si 3.841 3.841 47.893", "Ni 1.919 -0.004 49.183", "Si 3.841 7.696 50.517", "Si 1.917 1.919 50.516", "Ni 7.690 5.769 51.779", "Si 1.915 5.771 53.204", "Si 7.689 7.696 53.204", "Ni 5.765 3.846 54.531", "Si 7.691 7.684 45.268", "Si 5.771 1.911 45.266", "Ni 3.841 5.769 46.580", "Si 5.764 5.771 47.898", "Si 3.841 7.691 47.897", "Ni 1.918 3.840 49.176", "Si 3.841 3.844 50.514", "Si 1.917 5.767 50.513", "Ni 7.690 1.921 51.782", "Si 1.915 1.921 53.204", "Si 7.689 3.846 53.204", "Ni 5.765 7.695 54.531", "Si 3.841 3.847 45.273", "Si 1.911 5.770 45.271", "Ni 7.691 1.908 46.580", "Si 1.918 1.916 47.890", "Si 7.691 3.841 47.898", "Ni 5.763 -0.004 49.183", "Si 7.690 7.696 50.514", "Si 5.764 1.919 50.516", "Ni 3.840 5.769 51.782", "Si 5.765 5.771 53.204", "Si 3.840 7.696 53.204", "Ni 1.915 3.846 54.531", "Si 3.841 7.684 45.257", "Si 1.911 1.911 45.266", "Ni 7.691 5.773 46.594", "Si 1.919 5.771 47.898", "Si 7.691 7.691 47.906", "Ni 5.764 3.840 49.176", "Si 7.690 3.844 50.512", "Si 5.764 5.767 50.513", "Ni 3.840 1.922 51.785", "Si 5.765 1.921 53.204", "Si 3.840 3.846 53.204", "Ni 1.915 7.695 54.531"]}, "notes_on_the_results": {"warnings": ["In r²SCAN a site about halfway to the interior of Si differs from the like site there by −0.12 eV, so that reference depends on its depth or its neighbours.", "In r²SCAN Ga lies lower inside NiSi₂ than on any site that was found at the interface."]}, "run_times": ["r²SCAN relaxation in our DFT code, 19 runs (176 to 352 atoms): 209 to 506 s each on 16 vCPUs (AMD EPYC).", "search of the dopant's sites with the learned potential PET-MAD (176 atoms): 784 s on 16 vCPUs (AMD EPYC).", "r²SCAN single point in our DFT code, 29 runs (176 to 352 atoms): 73 to 812 s each on 16 vCPUs (AMD EPYC).", "HSE06 single point in our DFT code, 6 runs (176 atoms): 425 to 962 s each on 60 vCPUs (AMD EPYC, Intel Xeon).", "HSE06 single point in our DFT code, 6 runs (176 atoms): 337 to 487 s each on 32 vCPUs (AMD EPYC).", "HSE06 single point in our DFT code, 3 runs (176 atoms): 3,061 to 5,662 s each on 60 vCPUs (Intel Xeon).", "HSE06 single point in our DFT code, 3 runs (176 atoms): 259 to 309 s each on 16 vCPUs (AMD EPYC).", "r²SCAN single point in our DFT code, 3 runs (352 atoms): 307 to 448 s each on 32 vCPUs (AMD EPYC).", "r²SCAN band edges of a bulk crystal in our DFT code, 2 runs (2 atoms): 5 s each on 16 vCPUs (AMD EPYC).", "HSE06 band edges of a bulk crystal in our DFT code (2 atoms): 7 s on 16 vCPUs (AMD EPYC)."]}